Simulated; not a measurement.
{"formula": "EuZnH4", "space_group": "Pnma", "property": "band gap", "method": {"name": "HSE06, without phonons or spin–orbit coupling", "program": "our DFT code", "known_error": "In our tests on three rock-salt chalcogenides of divalent europium, HSE06's gap was 1 to 1.5 eV narrower than the measured one, and we have no test on its other compounds."}, "notes": ["The least direct gap is taken within one spin.", "With divalent europium this gap depends on the code: VASP's is usually about 0.3 eV narrower than our DFT code's.", "HSE06's band edges were sought on its k-mesh, at points where the ground state's bands lie at or near their edges, and where its own levels pointed to a narrower gap. So a place that symmetry doesn't fix is usually taken from those bands, and is only rough.", "HSE06 with spin–orbit coupling isn't set up here for magnets.", "Coordinates of k are in the reciprocal axes of the conventional cell.", "The remaining notes are on the crystal's structure and ground state.", "r²SCAN can make the volume of a compound of divalent Eu 5% too small.", "r²SCAN puts europium's filled 4f states too high, so the real gap may be much wider than r²SCAN's.", "r²SCAN can choose the wrong magnetic order, or give one to a crystal that really has none."], "values": {"band_gap_eV": 1.86, "gap_type": "indirect, but nearly direct", "valence_top_at": "near k = (0, 0.35, 0.43)", "conduction_bottom_at": "near k = (0, 0, 0.22)", "least_direct_gap_eV": 1.87, "least_direct_gap_at": "Γ", "band_gap_with_spin_orbit_eV": null}, "structure": {"cell": {"a": 8.299, "b": 4.899, "c": 6.545}, "sites": [["Eu", "4c", 0.1862, 0.25, 0.1524], ["Zn", "4c", 0.0509, 0.25, 0.6816], ["H", "4c", 0.1962, 0.25, 0.5174], ["H", "4c", 0.3604, 0.25, 0.8645], ["H", "8d", 0.0838, 0.5144, 0.8317]], "relaxed_in": "r²SCAN", "starting_structure": "a guess, made by putting other elements into another crystal's structure, and relaxing or resizing it with learned potentials"}, "ground_state": {"method": "r²SCAN", "program": "our DFT code", "energy_above_hull_meV_per_atom": 0, "band_gap_eV": 0.42, "magnetic_order": "ferromagnetic"}, "notes_on_the_results": {"notes": ["Both edges belong to the majority spin."]}, "run_times": {"this_property": ["Our DFT code, HSE06 single point with band energies (24 atoms, 32 k-points, bands at 4 k-points, spin-polarised): 35 s on 16 vCPUs (AMD EPYC)."]}}